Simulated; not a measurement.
{"formula": "LuFe2", "space_group": "Fd-3m", "property": "relaxed structure and ground state", "method": {"name": "revPBE+D3", "program": "dft", "in_general": "The crystal is relaxed with density functional theory in a plane-wave PAW code, using revPBE+D3, with spin. That is revPBE, a GGA functional, with the D3(BJ) correction for dispersion forces. DFT starts from a learned potential's guess (PET-MAD or PET-OMat) where that lies near the starting structure, and from the starting structure too where the guess goes far. A few collinear magnetic orders are tried wherever a moment survives, and the relaxation keeps the starting symmetry unless such an order lowers it. All this is at 0 K, for perfectly ordered crystals, without zero-point energy, spin–orbit coupling or a Hubbard U."}, "values": {"volume_Å3_per_atom": 14.6, "density_g_per_cm3": 10.87, "formation_energy_eV_per_atom": -0.189, "band_gap_eV": 0.0, "magnetic_order": "ferromagnetic", "net_spin_moment_μB_per_formula_unit": 2.91, "largest_atomic_spin_moment_μB": 1.76}, "structure": {"origin_choice": 2, "cell": {"a": 7.049}, "sites": [["Lu", "8a", 0.125, 0.125, 0.125], ["Fe", "16d", 0.5, 0.5, 0.5]], "relaxed_in": "revPBE+D3", "starting_structure": "a calculated one from the Materials Project", "before_relaxation": {"space_group": "Fd-3m", "origin_choice": 2, "cell": {"a": 7.204}, "sites": [["Lu", "8a", 0.125, 0.125, 0.125], ["Fe", "16d", 0.5, 0.5, 0.5]]}}, "notes_on_the_results": {"notes": ["Relaxed LuFe₂: space group Fd-3m, 6 atoms in the primitive cell, 14.60 Å³ per atom, 10.87 g/cm³", "Neighbours: Lu has 12 Fe at 2.92 Å and 4 Lu at 3.05 Å. Fe has 6 Fe at 2.49 Å and 6 Lu at 2.92 Å [icosahedron].", "Formation energy: −0.189 eV per atom, from hcp Lu (space group P6_3/mmc) and ferromagnetic bcc Fe (space group Im-3m).", "Magnetism: ferromagnetic, with a net moment of 2.91 μB per formula unit (μ₀M = 0.775 T). The moments within atomic spheres, whose radii are about 0.4 of each atom's shortest bond and so grow with it, are Lu −0.25, Fe 1.76 μB.", "This is the lowest state found from 11 collinear starts. On the structure relaxed from parallel spins, rougher runs with fewer k-points give the states these energies in meV per Fe, by the share of Fe–Fe pairs that are opposed: parallel, 0; 1/4 at 2.49 Å and half at 4.32 Å, +90; 1/3 at 2.49 Å and 2/3 at 4.32 Å, +107; 2/3 at 2.49 Å and 2/3 at 4.32 Å (1.2 μB on Fe), +164. With each relaxed and with the full k-points, the best other state lies 87 meV per Fe higher. The list leaves out further states, from +192 up.", "Band gap (revPBE+D3): none, so it is a metal. The density of states at the Fermi level, averaged over about 0.1 eV, is 0.92 per eV per atom. Its spin polarisation is 33%, in favour of the majority spin."]}, "run_times": {"this_calculation": ["revPBE+D3 single point, 14 runs: from 4 s (6 atoms, 5×5×5 k-mesh, spin-polarised) to 29 s (12 atoms, 216 k-points, spin-polarised, light settings) on 4 vCPUs, summing to 3.0 min.", "revPBE+D3 relaxation (6 atoms, 432 k-points, spin-polarised, 6 steps): 8 s on 4 vCPUs (AMD EPYC).", "revPBE+D3 relaxation (12 atoms, 256 k-points, spin-polarised, 6 steps): 17 s on 16 vCPUs (AMD EPYC).", "revPBE+D3 single point, 4 runs (6 atoms, spin-polarised, light settings): from 5 s (7×7×7 k-mesh) to 15 s (8×8×8 k-mesh) on 4 vCPUs, summing to 44 s.", "revPBE+D3 single point with band energies (6 atoms, 1,024 k-points, bands at 96 k-points, spin-polarised): 10 s on 4 vCPUs (AMD EPYC).", "s-dftd3, D3 dispersion energies at several volumes (6 atoms): 1 s on 4 vCPUs (Intel Xeon).", "Together these used 21 vCPU-minutes."]}}